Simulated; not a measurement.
{"formula": "(NO2)PF6", "space_group": "Cmmm", "property": "refractive index and optical absorption", "method": {"name": "r²SCAN+rVV10 by independent particles, moved to HSE06's gap, without excitons, local fields, phonons or spin–orbit coupling", "program": "dft", "known_error": "In our tests on three crystals of molecules or rare-gas atoms the refractive index was 6 to 9% too high, partly because their relaxed cells are denser than the measured ones."}, "notes": ["The onsets rest on HSE06's gap, which is too narrow in such crystals, and leave out excitons, which lower a real edge and so take back much of that error, or reverse it. In our two tests, that gap lay 0.3 and 0.4 eV above the measured edge of absorption.", "Coordinates of k are in the reciprocal axes of the conventional cell.", "The remaining notes are on the crystal's structure and ground state.", "In a crystal of molecules, the gap in r²SCAN+rVV10 was typically 35 to 45% narrower than by G₀W₀ in our tests."], "caution": "The crystal's structure or ground state is in some doubt; see the notes after the results.", "values": {"refractive_index_at_long_wavelengths": 1.48, "electronic_permittivity": 2.18, "refractive_index_at_589_nm": 1.48, "refractive_index_at_589_nm_by_polarisation": {"along a": 1.38, "along b": 1.67, "along c": 1.39}, "birefringence_at_long_wavelengths": 0.283, "birefringence_at_589_nm": 0.297, "abbe_number": 69, "onset_of_direct_absorption_at_1_per_μm_eV": 5.8, "onset_above_band_gap_eV": 0.23, "onset_of_direct_absorption_at_10_per_μm_eV": 6.81, "direct_absorption_at_589_nm_per_μm": 0, "efficiency_of_an_ideal_solar_cell_0.5_μm_thick_by_direct_absorption_percent": 0.0}, "structure": {"cell": {"a": 6.431, "b": 6.746, "c": 5.205}, "sites": [["P", "2a", 0, 0, 0], ["N", "2c", 0.5, 0, 0.5], ["O", "4j", 0, 0.3348, 0.5], ["F", "4i", 0, 0.238, 0], ["F", "8o", 0.1775, 0, 0.2214]], "relaxed_in": "r²SCAN+rVV10", "starting_structure": "a calculated one, made by putting other elements into a structure from the Materials Project or the Crystallography Open Database and relaxing it with the learned potential PET-OMat"}, "ground_state": {"method": "r²SCAN+rVV10", "program": "dft", "energy_above_hull_meV_per_atom": 8, "magnetic_order": "none"}, "notes_on_the_results": {"notes": ["Every transition is moved up by 1.80 eV, which makes the least direct gap 5.63 eV, as in HSE06. The band gap in HSE06 is 5.57 eV, and without phonons nothing is absorbed between the two.", "The transition across r²SCAN+rVV10's least direct gap, at the zone-boundary point k = (0, 1, 0), is forbidden or nearly so: its Kane energy 2|p|²/m is under 0.01 eV. No transition at that point up to 3.0 eV higher has a mean Kane energy of 1 eV.", "Some polarisation reaches 1 per μm at 5.78 eV, and at 5.88 eV all of them do, a spread of 0.10 eV. By axis, it is first reached at 5.88 eV along a, 5.79 eV along b and 5.78 eV along c.", "Up to 13 eV, the mean ε₂, smoothed by 0.1 eV, has peaks of 0.29 at 6.0 eV, 0.97 at 6.9 eV, 1.2 at 8.9 eV and 6.7 at 9.9 eV.", "The remaining notes are on the crystal's structure and ground state.", "The crystal lies 8 meV per atom above another structure of this formula, one from OQMD in space group C2/m."]}, "run_times": {"this_property": ["HSE06 single point with band energies (10 atoms, 48 k-points, bands at 3 k-points): 6 s on 16 vCPUs (Intel Xeon).", "r²SCAN+rVV10 single point with independent-particle optics (10 atoms, 144 k-points, 36-point k-mesh for the optics, 59 bands, k·p interpolation between the k-points): 30 s on 4 vCPUs (Intel Xeon).", "r²SCAN+rVV10 single point with independent-particle optics (10 atoms, 144 k-points, 1 k-point for the optics, 17 empty bands): 18 s on 4 vCPUs (Intel Xeon).", "Together these used 4.8 vCPU-minutes."]}}